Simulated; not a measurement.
{"formula": "LiAg2CuCl4", "space_group": "Pmn2_1", "property": "spin–orbit splittings at the band edges", "method": {"name": "r²SCAN with spin–orbit coupling", "program": "dft", "known_error": "In our tests on 11 semiconductors with no atom heavier than tellurium, r²SCAN's split-off energies were typically 5% under the measured ones (in Carrier and Wei, arXiv:cond-mat/0403409), while its gaps are usually too narrow, and its spin splittings have had only one test against measurement (Sakano et al., arXiv:1205.3005)."}, "notes": ["The bands, and so the gap, were made self-consistent with spin–orbit coupling, with no atom moved.", "The remaining notes are on the crystal's structure and ground state.", "r²SCAN binds monovalent Cu in halides too weakly against divalent Cu and the metal, by 0.3 to 0.5 eV for each Cu atom in our tests against measurement. So it makes the real CuCl, CuBr and CuI unstable, and halides with less Cu too stable.", "r²SCAN puts Cu's and Ag's filled d levels too high, so such a compound's gap is typically 1 to 2 eV too narrow, and can close."], "structure": {"cell": {"a": 7.771, "b": 7.115, "c": 6.631}, "sites": [["Li", "2a", 0, 0.1642, 0], ["Ag", "4b", 0.247, 0.6775, 0.0155], ["Cu", "2a", 0, 0.8391, 0.4969], ["Cl", "2a", 0, 0.1334, 0.354], ["Cl", "2a", 0, 0.8662, 0.8465], ["Cl", "4b", 0.246, 0.673, 0.4038]], "relaxed_in": "r²SCAN", "starting_structure": "a calculated one from the Alexandria database"}, "values": {"r²SCAN_gap_without_the_coupling_eV": 1.35, "r²SCAN_gap_with_the_coupling_eV": 1.3, "valence_top_at": "Γ", "conduction_bottom_at": "Γ", "valence_spin_splitting_meV": 0, "valence_spin_splitting_coefficient_α_eV_Å": "under 0.05", "conduction_spin_splitting_meV": 0, "conduction_spin_splitting_coefficient_α_eV_Å": "under 0.05"}, "ground_state": {"method": "r²SCAN", "program": "dft", "energy_above_hull_meV_per_atom": 39, "magnetic_order": "none"}, "notes_on_the_results": {"notes": ["Without the coupling, the valence edge at Γ has three levels within 56 meV. With it, the second pair of levels there lies 92 meV lower than the first, and the third 112 meV lower. The closest fit to one threefold level has a split-off energy of 92 meV, with the reverse of the coupling's sign in p orbitals. That doesn't count as a value, since without the coupling another level lies only 65 meV beyond them, and may be among those pairs.", "Without the coupling, the conduction edge isn't a threefold level that lies clear of the other bands, so it gets no split-off energy.", "Spins at the valence edge: the band's two branches lie within 1 meV of each other. Near Γ they have no splitting that is linear in k, or one with a coefficient under 0.05 eV Å. The fit gives about 0.019, which is too small to be resolved here.", "Spins at the conduction edge: the band's two branches lie within 1 meV of each other. Near Γ they have no splitting that is linear in k, or one with a coefficient under 0.05 eV Å. The fit gives about 0.012, which is too small to be resolved here."]}, "run_times": {"this_property": ["r²SCAN+SOC single point with band energies (16 atoms, 36 k-points, with a search for the band edges over many further k-points): 50 s on 16 vCPUs (AMD EPYC)."]}}